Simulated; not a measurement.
{"defect": "interstitial O", "place": "4.6 Å into the 4H-SiC from interface 1, the Si face, (0001), of 4H-SiC under SiO₂", "stack": "SiO₂ on the polar faces of 4H-SiC", "series": ["interstitial O in a stack of SiO₂ on the polar faces of 4H-SiC, by its depth at interface 1, the Si face, (0001), of 4H-SiC under SiO₂"], "model": "The clean cell has 282 atoms and is 11.1 × 11.1 Å in the plane. It repeats 15 Å of 4H-SiC and 11 Å of amorphous SiO₂, with no vacuum. In the plane the 4H-SiC has r²SCAN's lattice constant (a = 3.078 Å). The film is one small, fully bonded network of about 2.2 g/cm³, which stands in for the glass. Interface 1 has 11 Si–O bonds to the film, with one C adatom on three Si. Interface 2 has eight C–Si and three C–O bonds to the film. The cell is one of 48 networks that were annealed by switching bonds under a model of springs, with eight H atoms on chosen sorts of site. The learned potential PET-MAD relaxed the lowest, and r²SCAN chose among eight for a low energy, a clean gap, a small field in the channel and a usual density. The cell was aged until 47 anneals and pushes with PET-MAD proposed nothing that r²SCAN put 0.01 eV lower. r²SCAN then relaxed its atoms and its period. A real interface has many local structures, and this is only one.", "method": "Plane-wave PAW DFT in our DFT code, with waves that fade out about a cutoff of 510 eV and end at 561, the one k-point (¼, ¼, ¼) and 0.01 eV of Gaussian smearing. The meta-GGA r²SCAN and the screened hybrid HSE06 each relaxed all the atoms, at a fixed lattice. The learned potential PET-MAD, which knows no charge, relaxed 68 starts near this site and proposed 32 forms. Rough neutral single points, and then the relaxed states' orbitals, suggested which charges could be stable with the Fermi level between about -0.3 and 3.4 eV on HSE06's scale below. No charge past ±4 was tried, nor past ±2 in a cell that differs from the clean one only by an O atom or an added H. r²SCAN relaxed the likeliest forms, and some that were built by rule, with the charge +1, 0, −1 or −2. In each charge that it held, it also relaxed any new form among the lowest two that another learned potential found from those forms and 32 or more distortions. That search had two rounds, whose starts and forms are counted together, repeats included. The second had more and other distortions, and handed up to twice as many forms to r²SCAN. HSE06 relaxed the lowest of them and further starts, with the charge +1, 0, −1 or −2. Each charge's lowest state was then solved again, in every functional, with a free spin and a search for lower electronic states. A charge counts only if it stays at the defect. Its periodic images are removed by this study's own solution of Komsa and Pasquarello's model, with a Gaussian charge and a fitted dipole between layers of calculated permittivity, lined up at the far atoms. As a check, HSE06 relaxed each state again in a cell of twice the area, without that search. A layer's band edges are calculated apart, in the same functional on a k-mesh, and lined up by the potential at its inner atoms. They are the bulk material's, and lack a thin layer's confinement, though a monolayer's are those of the lone sheet. A crystal's have r²SCAN's shift from spin–orbit coupling, which nothing else has, and a glass's lie in the tails of its bands. No energy has vibrations or temperature.", "known_errors": "Against 10 measured levels of dangling bonds at Si and SiC under SiO₂, HSE06 was 0.58 eV off on average (28% of the gap). That failed our check, as it did no better between like cases than predicting no change. On Si its +1/0 levels were on average 0.31 eV too low (28%), and its 0/−1 levels 0.13 eV too high (12%). On SiC those of a C adatom over a second-layer C, which may not be the measured centre, were 2.01 eV too high (62%). On the hollow site, which was tried afterwards, its +1/0 level was 0.43 eV too low (13%), and its 0/−1 level 0.92 eV too high (28%). Against 46 measured levels of main-group defects in bulk crystals, placed in the middle of such stacks' channels, HSE06 gave a value for 43, and was 0.13 eV off on average (7% of the gap). That missed our marks, but beat predicting no change between like cases. Against 24 measured levels of transition metals placed likewise, HSE06 was 0.18 eV off on average (13% of the gap). That passed our check. Against 9 measured levels in insulators, which are less surely assigned, HSE06 gave a value for 7, and was 0.54 eV off on average (8% of the insulator's calculated gap), mostly too low. That missed our marks, but beat predicting no change between like cases. Against 36 measured valence offsets at insulators, HSE06 was 0.73 eV off on average (36% of their size), mostly too low. That missed our marks, but beat predicting no change between like cases. HSE06's isotropic hyperfine couplings were a median of 22% from 9 measured ones. That missed our marks, but beat predicting no change between like cases. This stack's HSE06 barrier for holes from 4H-SiC into amorphous SiO₂, at its (0001) face, is 0.64 eV (23%) under the median of 4 laboratories' measurements, which span 1.1 eV. This stack's HSE06 barrier for electrons from the valence edge of 4H-SiC into amorphous SiO₂, at its (0001) face, is 0.72 eV (12%) under one laboratory's measurement. A 4×4 k-mesh moved r²SCAN's formation energies of seven defects by up to 0.03 eV (about 1%) in a stack on Si that is 12 Å wide, and a Si vacancy's by 0.18 eV (about 5%) in one of 11 Å. The search for forms had one round unless the method says two, and it can miss a lower one, above all in a glass. After one round, a harder search put some charge over 0.1 eV lower in r²SCAN in 18 of 70 random defects, by 0.55 eV on average (19% of those formation energies) and up to 1.3. After two, a third round did so in 8 of 50 others, by 0.47 eV on average (23% of those formation energies) and up to 1.0. A state with fewer than two unpaired electrons had our DFT code's light search for lower electronic states, and its standard one lowered none of 180 such states. In 139 defects, VASP's r²SCAN levels on the same structures differed by 0.02 eV on average (0.8% of the first layer's HSE06 gap).", "notes": ["In a cell of twice the area, charge −1 didn't stay at the defect or gave no result, so it may be bound only by the small cell.", "At a level outside the gap of 4H-SiC, one of the two charges would in time give its carrier to those bands. It stays at the defect here, since this thin cell's gap is wider or its own atoms hold it."], "conventions": "Edges, levels and orbitals count from each functional's own valence edge of 4H-SiC, where that layer comes nearest to the defect. A formation energy has the Fermi level there, and exchanges atoms with O₂ molecules. Atoms keep their numbers in the clean stack. The near atoms' places count from the defect's centre, with z across the layers. Each is at its periodic image nearest that, so a bond may cross the cell's edge. An IAO charge is an atom's charge in our DFT code's intrinsic atomic orbitals. A distortion includes any shift of whole layers against each other, which so small a cell can exaggerate.", "band_edges_eV": {"HSE06": {"4H-SiC": {"valence": 0.0, "conduction": 3.13}, "amorphous SiO₂": {"valence": -2.11, "conduction": 5.36}}, "HISS": {"4H-SiC": {"valence": 0.0, "conduction": 3.67}, "amorphous SiO₂": {"valence": -2.49, "conduction": 6.06}}, "TASK": {"4H-SiC": {"valence": 0.0, "conduction": 2.96}, "amorphous SiO₂": {"valence": -1.94, "conduction": 6.55}}, "r²SCAN": {"4H-SiC": {"valence": 0.0, "conduction": 2.6}, "amorphous SiO₂": {"valence": -1.7, "conduction": 4.66}}, "G₀W₀ from HSE06, in the bulk crystal, on HSE06's scale, with no like correction to the defect's levels": {"known_error": "G₀W₀'s edges aren't shown to be better than the hybrids'. It has no vertex terms or vibrations, its gap of Si is 1.41 eV, or 26% over the 1.12 measured at room temperature, and a start from r²SCAN made seven crystals' gaps 6 to 15% narrower.", "4H-SiC": {"valence": -0.68, "conduction": 3.01}}}, "lowest held charges as the Fermi level rises through the gap of 4H-SiC": {"HSE06": ["0", "−2"], "HISS": ["0", "−2"], "TASK": ["0", "−2"], "r²SCAN": ["0", "−2"]}, "charge_transition_levels": [{"charges": "0/−1", "eV": {"HSE06": 3.47, "HISS": 3.97, "TASK": 3.3, "r²SCAN": 2.98}, "against 4H-SiC": {"over the conduction edge": ["HSE06", "HISS", "TASK", "r²SCAN"]}, "in_HSE06": {"both_charges_can_be_the_lowest": false, "from the edges of 4H-SiC, eV": {"over_valence": 3.47, "under_conduction": -0.34}, "from the edges of amorphous SiO₂, eV": {"over_valence": 5.58, "under_conduction": 1.89}, "at the fixed atoms of charge −1": {"vertical_level_eV": 3.09, "relaxation_energy_eV": 0.38}}}, {"charges": "0/−2", "eV": {"HSE06": 2.92, "HISS": 3.32, "TASK": 2.62, "r²SCAN": 2.46}, "against 4H-SiC": {"in the gap": ["HSE06", "HISS", "TASK", "r²SCAN"]}, "in_HSE06": {"both_charges_can_be_the_lowest": true, "mass_weighted_distortion_angstrom_root_u": 8.0, "note": "The two charges differ in their bonds, so the distortion and any relaxation energy include that rebonding, which may have a barrier.", "from the edges of 4H-SiC, eV": {"over_valence": 2.92, "under_conduction": 0.22}, "from the edges of amorphous SiO₂, eV": {"over_valence": 5.03, "under_conduction": 2.45}, "eV in a cell of twice the area": 2.91}}, {"charges": "−1/−2", "eV": {"HSE06": 2.36, "HISS": 2.66, "TASK": 1.94, "r²SCAN": 1.93}, "against 4H-SiC": {"in the gap": ["HSE06", "HISS", "TASK", "r²SCAN"]}, "in_HSE06": {"both_charges_can_be_the_lowest": false, "note": "The two charges differ in their bonds, so the distortion and any relaxation energy include that rebonding, which may have a barrier.", "from the edges of 4H-SiC, eV": {"over_valence": 2.36, "under_conduction": 0.78}, "from the edges of amorphous SiO₂, eV": {"over_valence": 4.47, "under_conduction": 3.0}, "at the fixed atoms of charge −2": {"vertical_level_eV": 0.69, "relaxation_energy_eV": 1.67}}}], "U = E(q+1) + E(q−1) − 2E(q), in eV, by q": {"−1": {"HSE06": -1.11, "HISS": -1.3, "TASK": -1.36, "r²SCAN": -1.05}}, "charge_states": [{"charge": "0", "formation_energy_eV": {"HSE06": 0.44, "HISS": 0.3, "r²SCAN": 0.35}, "in_HSE06": {"net_spin_moment_mu_B": 0, "atoms": [{"atom": "O283", "bonds_angstrom": {"C125": 1.393, "Si110": 1.585}, "bond_angles_degrees": [145.0], "iao_charge": -0.67}, {"atom": "Si110", "bonds_angstrom": {"O283": 1.585, "C97": 1.844, "C102": 1.846, "C94": 1.86}, "bond_angles_degrees": [87.9, 107.1, 109.9, 114.1, 116.6, 117.3], "iao_charge": 1.26, "iao_charge_in_the_clean_stack": 1.05}, {"atom": "C125", "bonds_angstrom": {"O283": 1.393, "Si147": 1.868, "Si142": 1.868, "Si139": 1.884}, "bond_angles_degrees": [80.4, 106.2, 107.8, 116.6, 117.8, 119.0], "iao_charge": -0.62, "iao_charge_in_the_clean_stack": -1.04}], "new_bonds_angstrom": {"Si110–O283": 1.58, "C125–O283": 1.39}, "broken_bonds_angstrom": {"Si110–C125": 2.84}, "largest_move_of_a_host_atom_angstrom": {"within 5 Å": 0.5, "beyond": 0.13}, "included_correction_for_periodic_images_eV": 0.0, "near_atoms_angstrom": {"O283": [0.0, 0.0, 0.0], "C125": [0.36, -0.3, 1.31], "Si110": [0.33, -0.26, -1.53], "Si139": [-0.96, 1.0, 1.64], "C94": [-0.97, 1.0, -1.95], "Si147": [-0.09, -2.09, 1.58], "Si142": [2.14, 0.24, 1.55], "C102": [-0.07, -2.03, -1.87], "C122": [-2.6, 0.49, 0.8], "C127": [-0.51, 2.65, 0.79], "C97": [2.08, 0.19, -1.89], "Si107": [-2.6, 0.48, -1.14], "Si112": [-0.51, 2.65, -1.15], "C131": [-1.75, -2.49, 0.76], "C129": [2.44, 1.88, 0.65], "Si116": [-1.76, -2.49, -1.14], "Si114": [2.45, 1.91, -1.22]}}, "change of HSE06's formation energy in a cell of twice the area, eV": 0.0, "higher_forms_without_the_electronic_search": {"r²SCAN": [{"eV_higher": 0.04, "net_spin_moment_mu_B": 0, "new_bonds_angstrom": {"Si110–O283": 1.58, "C125–O283": 1.4}, "broken_bonds_angstrom": {"Si110–C125": 2.87}}, {"eV_higher": 0.38, "net_spin_moment_mu_B": 0, "new_bonds_angstrom": {"C125–O283": 1.41, "Si139–O283": 1.58}, "broken_bonds_angstrom": {"C125–Si139": 2.8}}, {"eV_higher": 0.62, "net_spin_moment_mu_B": 0, "new_bonds_angstrom": {"C125–O283": 1.41, "Si147–O283": 1.59}, "broken_bonds_angstrom": {"C125–Si147": 2.78}}, {"eV_higher": 0.74, "net_spin_moment_mu_B": 0, "new_bonds_angstrom": {"C94–O283": 1.41, "Si110–O283": 1.58}, "broken_bonds_angstrom": {"C94–Si110": 2.81}}, {"eV_higher": 3.82, "net_spin_moment_mu_B": 2, "new_bonds_angstrom": {"Si107–O283": 1.86, "Si110–O283": 1.7, "Si116–O283": 1.85}}]}}, {"charge": "−1", "formation_energy_eV": {"HSE06": 3.91, "HISS": 4.27, "r²SCAN": 3.33}, "in_HSE06": {"net_spin_moment_mu_B": 1, "atoms": [{"atom": "O283", "bonds_angstrom": {"C125": 1.4, "Si110": 1.627}, "bond_angles_degrees": [143.3], "iao_charge": -0.69}, {"atom": "Si110", "bonds_angstrom": {"O283": 1.627, "C97": 1.856, "C102": 1.858, "C94": 1.874}, "bond_angles_degrees": [84.6, 104.2, 106.6, 115.2, 118.9, 119.6], "iao_charge": 1.1, "iao_charge_in_the_clean_stack": 1.05}, {"atom": "C125", "bonds_angstrom": {"O283": 1.4, "Si147": 1.864, "Si142": 1.864, "Si139": 1.88}, "bond_angles_degrees": [79.1, 107.8, 108.8, 116.3, 117.4, 119.0], "iao_charge": -0.62, "iao_charge_in_the_clean_stack": -1.04}], "new_bonds_angstrom": {"Si110–O283": 1.63, "C125–O283": 1.4}, "broken_bonds_angstrom": {"Si110–C125": 2.87}, "largest_move_of_a_host_atom_angstrom": {"within 5 Å": 0.49, "beyond": 0.11}, "hirshfeld_spins": {"Si110": 0.15, "Si87": 0.06, "Si82": 0.06, "Si79": 0.05}, "hyperfine_couplings_MHz": [{"atom": "Si110", "isotope": "Si-29", "isotropic": -59.9, "principal_values": [-95.5, -42.2, -42.0]}, {"atom": "C94", "isotope": "C-13", "isotropic": 50.0, "principal_values": [48.2, 48.2, 53.6]}, {"atom": "O283", "isotope": "O-17", "isotropic": -42.9, "principal_values": [-44.1, -42.4, -42.3]}, {"atom": "C97", "isotope": "C-13", "isotropic": 21.6, "principal_values": [20.3, 20.5, 23.9]}], "localised_orbitals": [{"eV": 3.25, "spin": "up", "filling": 1.0, "share_on_the_near_atoms": 0.39, "largest_shares": {"Si110": 0.15, "Si87": 0.05, "Si82": 0.05, "C94": 0.04}}], "included_correction_for_periodic_images_eV": 0.06, "near_atoms_angstrom": {"O283": [-0.01, 0.02, -0.04], "C125": [0.37, -0.31, 1.27], "Si110": [0.32, -0.26, -1.61], "Si139": [-0.96, 0.99, 1.6], "C94": [-1.0, 1.03, -1.94], "Si147": [-0.09, -2.09, 1.56], "Si142": [2.13, 0.23, 1.53], "C102": [-0.08, -2.06, -1.84], "C122": [-2.61, 0.49, 0.8], "C97": [2.1, 0.2, -1.86], "C127": [-0.51, 2.65, 0.79], "Si107": [-2.6, 0.49, -1.14], "Si112": [-0.52, 2.65, -1.15], "C131": [-1.76, -2.49, 0.77], "C129": [2.44, 1.89, 0.65], "Si116": [-1.75, -2.49, -1.14], "Si114": [2.45, 1.9, -1.21]}}, "higher_forms_without_the_electronic_search": {"r²SCAN": [{"eV_higher": 0.04, "net_spin_moment_mu_B": 1, "new_bonds_angstrom": {"Si110–O283": 1.63, "C125–O283": 1.41}, "broken_bonds_angstrom": {"Si110–C125": 2.91}}, {"eV_higher": 0.07, "net_spin_moment_mu_B": 1, "new_bonds_angstrom": {"Si110–O283": 1.63, "C125–O283": 1.41}, "broken_bonds_angstrom": {"Si110–C125": 2.91}}, {"eV_higher": 0.27, "net_spin_moment_mu_B": 1, "new_bonds_angstrom": {"C125–O283": 1.42, "Si139–O283": 1.62}, "broken_bonds_angstrom": {"C125–Si139": 2.85}}, {"eV_higher": 1.05, "net_spin_moment_mu_B": 1, "new_bonds_angstrom": {"Si107–O283": 1.73, "Si110–O283": 1.71, "Si116–O283": 1.86}}]}}, {"charge": "−2", "formation_energy_eV": {"HSE06": 6.27, "HISS": 6.94, "r²SCAN": 5.26}, "in_HSE06": {"net_spin_moment_mu_B": 0, "atoms": [{"atom": "O283", "bonds_angstrom": {"Si110": 1.714, "Si107": 1.723, "Si116": 1.734}, "bond_angles_degrees": [111.4, 111.7, 111.8], "iao_charge": -0.97}], "new_bonds_angstrom": {"Si107–O283": 1.72, "Si110–O283": 1.71, "Si116–O283": 1.73}, "largest_move_of_a_host_atom_angstrom": {"within 5 Å": 0.18, "beyond": 0.07}, "localised_orbitals": [{"eV": 0.86, "spin": "both", "filling": 1.0, "share_on_the_near_atoms": 0.71, "largest_shares": {"O283": 0.26, "C91": 0.08, "C94": 0.07, "C125": 0.05}}], "included_correction_for_periodic_images_eV": 0.34, "near_atoms_angstrom": {"C125": [0.41, -0.26, 0.89], "Si110": [0.22, -0.31, -1.1], "O283": [-1.36, -0.76, -0.59], "Si139": [-0.94, 0.96, 1.45], "C94": [-0.9, 1.09, -1.87], "Si147": [-0.1, -2.02, 1.43], "Si142": [2.09, 0.24, 1.43], "C97": [2.01, 0.19, -1.78], "Si107": [-2.54, 0.39, -1.11], "C102": [0.02, -2.09, -1.86], "C127": [-0.5, 2.68, 0.77], "C122": [-2.69, 0.53, 0.85], "Si112": [-0.5, 2.71, -1.16], "Si116": [-1.75, -2.36, -1.11], "C129": [2.45, 1.92, 0.64], "C131": [-1.81, -2.57, 0.82], "Si114": [2.44, 1.9, -1.21]}}, "change of HSE06's formation energy in a cell of twice the area, eV": -0.01, "higher_forms_without_the_electronic_search": {"r²SCAN": [{"eV_higher": 1.41, "net_spin_moment_mu_B": 0, "new_bonds_angstrom": {"Si110–O283": 1.68, "C125–O283": 1.42, "Si139–O283": 2.09}, "broken_bonds_angstrom": {"Si110–C125": 2.93}}, {"eV_higher": 1.45, "net_spin_moment_mu_B": 0, "new_bonds_angstrom": {"Si110–O283": 1.68, "C125–O283": 1.42, "Si147–O283": 2.08}, "broken_bonds_angstrom": {"Si110–C125": 2.94}}]}}], "to_add_to_HSE06's_formation_energies_eV": {"with O from amorphous SiO₂ that is in equilibrium with the element Si": 4.29}, "charges_tried_and_not_held": {"HSE06": {"+1": "a hole lay in the stack's own filled states, wholly or in part"}, "r²SCAN": {"+1": "a hole lay in the stack's own filled states, wholly or in part"}}, "agreement_of_the_functionals": {"formation_energies_of_one_sign": "3 of 3"}, "run_times": ["r²SCAN relaxation in our DFT code, 18 runs (282 to 283 atoms): 48 to 556 s each on 16 vCPUs (AMD EPYC, AMD EPYC 9755, Intel Xeon, Intel Xeon 6975P-C).", "search of the defect's forms with the learned potential PET-MAD, 2 runs (283 atoms): 604 to 694 s each on 16 vCPUs (AMD EPYC).", "r²SCAN single point with a search for lower states in our DFT code, 4 runs (282 to 283 atoms): 100 to 337 s each on 16 vCPUs (AMD EPYC, Intel Xeon, Intel Xeon 6975P-C).", "r²SCAN rough single points on the proposed forms in our DFT code, 6 runs (283 atoms): 87 to 412 s each on 16 vCPUs (AMD EPYC, Intel Xeon).", "relaxations with a learned potential, and not DFT, 6 runs (283 atoms): 6 to 23 s each on one shared H100.", "HSE06 relaxation in our DFT code, 5 runs (282 to 283 atoms): 221 to 989 s each on 16 vCPUs (AMD EPYC, Intel Xeon).", "HSE06 single point with a search for lower states in our DFT code (282 atoms): 29 s on one H200.", "HSE06 single point with a search for lower states in our DFT code, 5 runs (283 atoms): 720 to 1,014 s each on 32 vCPUs (AMD EPYC, Intel Xeon).", "HISS single point with a search for lower states in our DFT code, 3 runs (283 atoms): 547 to 692 s each on 32 vCPUs (AMD EPYC).", "HISS single point with a search for lower states in our DFT code (282 atoms): 53 s on one H200.", "TASK single point with a search for lower states in our DFT code, 4 runs (282 to 283 atoms): 84 to 241 s each on 16 vCPUs (AMD EPYC, Intel Xeon).", "HSE06 relaxation in our DFT code (564 atoms): 32 s on one H200.", "HSE06 relaxation in our DFT code, 3 runs (565 atoms): 33 to 61 s each on one H100."]}